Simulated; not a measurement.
{"step": "MoCl2* + H* → MoCl* + HCl*", "face": "tetragonal MoSi₂(112)", "about": "Part of a network of reactions for the thermal atomic layer deposition of MoSi2 on itself. The slab was cut from the crystal at rev-vdW-DF2's lattice (a = 3.215, c = 7.867 Å), and is 8.3 Å thick, with its lowest 57% of atoms held and Si outermost. In rev-vdW-DF2 it had the lowest surface energy of 19 endings of 9 low-index faces that aren't polar, each in its smallest cell, at chemical potentials midway between those of the film's equilibria with its two neighbouring solids. In rev-vdW-DF2's tests of this slab with Cl, CO and an adatom, a finer k-mesh than the energies' moved an energy of adsorption by up to 0.02 eV (1.8%), a wider cell (where the site was the same) by 0.03 eV (2.3%), and more held layers by 0.09 eV (7.4%), where the percentages are of those energies' mean size. Its outer atoms shift off their symmetric places, in patterns that lie within 0.02 eV a cell of one another. The film is taken to be this form of the crystal, though it may grow in another, or be amorphous.", "method": "Plane-wave PAW DFT in our DFT code. rev-vdW-DF2 made the structures and vibrations, from starts that learned potentials proposed, and r²SCAN+rVV10, optB88-vdW and RPBE are single points on those structures. optB88-vdW is close kin to rev-vdW-DF2, so their agreement shows little, and RPBE has no dispersion, so it binds large fragments too weakly. A star marks what is adsorbed. Each fragment is alone in its cell on a clean face, where a film that grows is crowded and rough. Energies are electronic, with no zero-point energy unless they say so. The slab is Mo24Si60, with its lowest 48 atoms held, in a cell of 1.24 nm² by 25 Å, with a dipole correction. Its k-mesh is 2×2 shifted for structures and 3×3 for energies, which are extrapolated from a Gaussian smearing of 0.2 eV. Each energy had a search for lower electronic states. rev-vdW-DF2's also tested for a magnet, and the other methods have spin only where it found one. Wavenumbers are with the slab held still, so by the reduced mass the stretch of a bond to one of its atoms is too low, by up to about half where that atom is much the lighter. Reactants and products are each at their lowest found, and apart, from runs that aren't among those timed here. Atoms count as bonded within 1.22 times the sum of their covalent radii plus 0.1 Å, and hollows of different stacking aren't told apart.", "search": "The learned potential PET-MAD began 18 scans and 40 guesses with the bonds half made, and refined the lowest, which it also tried at 24 other places. Another learned potential climbed from 32 copies of the lowest tops. DFT tried 3 of the lowest paths, and a lower one may exist. Moves between sites and conformers are taken to be faster than the step. One calculator jumped between all these structures, which is the likely cause of any warning on its trajectory's energy.", "known_errors": ["Against 15 barriers of small molecules on Ru, Rh, Ir and NiAl, derived from measurements (three are those of functionals that match molecular beams, one of them RPBE), the mean absolute error was 0.41 eV (46% of the mean size) in rev-vdW-DF2, 0.50 (55%) in r²SCAN+rVV10, 0.35 (39%) in optB88-vdW and 0.16 (18%) in RPBE. On average rev-vdW-DF2 put the 7 from the gas 0.56 eV (77%) too low, the 5 splittings on the surface 0.29 eV (31%) too low and the 3 recombinations 0.28 eV (22%) too high. In rev-vdW-DF2, 29 differences between them of over 0.2 eV (0.87 on average) were 58% off, and 86% had the right sign. So rev-vdW-DF2 missed our pass mark (0.2 eV and 25%, with differences under 50% off and 85% right in sign). RPBE met it. Trends between faces are barely tested. No measured case had a halogen, a precursor or a large ligand, or was on Mo or a silicide.", "In all 26 whole reactions that were checked against tabulated enthalpies (of metal halides, carbonyls and RuO₄), all four methods put the way from the gaseous precursor to the film too far uphill, by a mean 1.6 to 1.9 eV a molecule (47% to 57% of the mean size). Their spread doesn't show this error, and how it's shared among the steps is unknown.", "A random 162 steps were searched again on PET-MAD alone, about three times as hard and from another seed. In rev-vdW-DF2 its top was over 0.1 eV lower (about 14% of a typical barrier) in 24, and that much higher in 11. Only 10 of the lower ones were converged saddles that lead to the products, and those were at most 0.5 eV lower.", "As a test of the program alone, VASP made r²SCAN+rVV10 single points on the same structures for 1099 steps of smaller fragments without spin. Its barriers differed from our DFT code's by a mean 0.004 eV (0.6% of their mean size), and by at most 0.03."], "outcome": "The top is a saddle that was converged on DFT's forces, with a negative curvature along its mode. DFT relaxations from its two sides gave the structures before and after it. Those could stop at 0.05 eV/Å, so either may be a shelf and no true minimum.", "top_above_the_reactants_eV": {"rev-vdW-DF2": 1.74, "r²SCAN+rVV10": 1.94, "optB88-vdW": 1.74, "RPBE": 1.67, "range": "0.27 eV, 15% of their mean size (0.20 eV without RPBE)"}, "reaction_energy_eV": {"rev-vdW-DF2": 1.56, "r²SCAN+rVV10": 1.81, "optB88-vdW": 1.56, "RPBE": 1.36, "range": "0.45 eV, 29% of their mean size (0.25 eV without RPBE)", "signs": "agree"}, "rates": {"about": "By transition-state theory, at kT/h over the highest in free energy of the top and the two sides, with no tunnelling, diffusion or count of equivalent paths. Where two fragments meet, a constant is per site, and is to be multiplied by both coverages. The adsorbate's atoms vibrate harmonically on a rigid slab, with imaginary modes and those under 50 cm⁻¹ raised to that, which understates the entropy of what is loosely bound.", "°C": [200, 300, 400], "forward": {"rev-vdW-DF2_zero_point_change_to_the_top_eV": -0.02, "rev-vdW-DF2_prefactor_over_the_top_at_300_°C_per_s": "5.3e+13", "log10_rate_constant_per_s": {"rev-vdW-DF2": [-4.6, -1.4, 0.9], "r²SCAN+rVV10": [-6.8, -3.1, -0.6], "optB88-vdW": [-4.7, -1.4, 0.9], "RPBE": [-3.9, -0.8, 1.4], "range": [2.9, 2.3, 2.0], "range_without_RPBE": [2.2, 1.7, 1.5]}}, "backward": {"rev-vdW-DF2_zero_point_change_to_the_top_eV": 0.0, "rev-vdW-DF2_prefactor_over_the_top_at_300_°C_per_s": "6.7e+11", "log10_rate_constant_per_s": {"rev-vdW-DF2": [10.0, 10.3, 10.5], "r²SCAN+rVV10": [10.4, 10.7, 10.9], "optB88-vdW": [9.8, 10.2, 10.4], "RPBE": [8.5, 9.1, 9.5], "range": [1.9, 1.6, 1.4], "range_without_RPBE": [0.6, 0.5, 0.5]}}}, "in_rev-vdW-DF2": {"apart": {"MoCl2*": "Mo to 2 Mo and 5 Si; Cl to 1 Si (×2)", "H*": "H to 1 Si", "MoCl*": "Mo to 2 Mo and 5 Si", "HCl*": "no bond to the slab"}, "along_the_path": {"before": {"eV_against_the_top_on_the_structures_mesh": -1.51, "parting_Mo1–Cl2_Å": 2.33, "forming_Cl2–H4_Å": 3.44, "bonded": "Mo to 2 Mo and 5 Si; Cl to 1 Si; H to 1 Si"}, "top": {"eV_against_the_top_on_the_structures_mesh": 0.0, "parting_Mo1–Cl2_Å": 3.1, "forming_Cl2–H4_Å": 1.31, "bonded": "Mo to 2 Mo and 5 Si"}, "after": {"eV_against_the_top_on_the_structures_mesh": -0.25, "parting_Mo1–Cl2_Å": 4.32, "forming_Cl2–H4_Å": 1.33, "bonded": "Mo to 2 Mo and 5 Si"}}, "at_the_top": {"bonds_to_the_slab_Å": {"Mo1–Si(s)": [2.5, 2.52, 2.52, 2.57, 2.58], "Mo1–Mo(s)": [3.24, 3.29]}, "own_bonds_Å": {"Mo1–Cl3": 2.33, "Cl2–H4": 1.31}, "bader_charge_e": -0.05, "bader_charges_e": {"Mo1": 0.52, "Cl2": -0.3, "Cl3": -0.54, "H4": 0.27}, "work_function_eV": {"clean": 4.58, "with_it": 4.95}, "d_band_centre_of_the_bonded_atoms_when_clean_eV": -0.28, "largest_move_of_a_slab_atom_Å": 0.27, "wavenumbers_cm-1": "36i 33 48 75 96 154 174 204 282 316 352 2529", "structure_Å": "Mo1 0.00 0.00 0.82; Cl2 -0.35 2.34 2.82; Cl3 0.01 -1.05 2.90; H4 -0.79 3.06 1.82; Si(s) 0.02 0.08 -1.76; Mo(s) 2.47 -0.70 -1.15; Mo(s) -0.76 2.52 -1.15; Si(s) 1.59 1.59 -0.28; Si(s) -1.59 -1.55 -0.47; Si(s) 0.84 -2.24 0.00; Si(s) -2.24 0.85 0.04"}}, "run_times": ["a search for a fragment's poses with the learned potential PET-MAD (87 atoms): 419 s on 16 vCPUs (AMD EPYC).", "a search for a step's saddles with the learned potential PET-MAD (88 atoms): 1,511 s on 16 vCPUs (AMD EPYC).", "rev-vdW-DF2 search for a saddle and its ends in our DFT code, with the learned potential PET-MAD choosing the steps (88 atoms): 1,215 s on 16 vCPUs (AMD EPYC).", "rev-vdW-DF2 relaxation of a slab in our DFT code (84 atoms): 23 s on 16 vCPUs (AMD EPYC).", "rev-vdW-DF2 single point on a slab in our DFT code, with a search for lower electronic states, 3 runs (84 to 88 atoms): 16 to 289 s each on 16 vCPUs (AMD EPYC).", "r²SCAN+rVV10 single point on a slab in our DFT code, with a search for lower electronic states, 2 runs (84 to 88 atoms): 92 to 156 s each on 16 vCPUs (AMD EPYC).", "optB88-vdW single point on a slab in our DFT code, with a search for lower electronic states, 2 runs (84 to 88 atoms): 29 to 50 s each on 16 vCPUs (AMD EPYC).", "RPBE single point on a slab in our DFT code, with a search for lower electronic states, 2 runs (84 to 88 atoms): 41 to 60 s each on 16 vCPUs (AMD EPYC).", "searches for saddles and their ends with a learned potential, and not DFT (88 atoms): 43 s on one shared H100.", "rev-vdW-DF2 force constants of an adsorbate by finite differences in our DFT code (88 atoms): 348 s on 16 vCPUs (AMD EPYC)."]}